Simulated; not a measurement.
{"formula": "InAlAs2", "space_group": "R3m", "property": "electronic permittivity and Born charges", "method": {"name": "HSE06 perturbation theory, with the ions held, on the structure from r²SCAN+rVV10", "program": "dft", "known_error": "In our tests of HSE06 on 19 crystals without moments, the electronic permittivity was typically 2% from the measured one, and at worst 35% too low."}, "notes": ["The indices and the reflectance, at normal incidence, hold well below the gap and above the vibrations, and the polarisability is by Clausius and Mossotti's relation. A single permittivity is a mean over directions, and the single index and the reflectance follow from the mean electronic permittivity. The principal indices are listed lowest first, and the birefringence is their spread.", "Tensors have x along a and y in the plane of a and b, and a Born tensor is that of the atom at its site's listed position, with a row for each direction of the field. An element's sites are numbered in the structure's order.", "The structure's stability wasn't tested in HSE06."], "caution": "Some of these results are doubtful; see the notes after them.", "values": {"electronic_permittivity": 9.48, "refractive_index": 3.08, "principal_refractive_indices": [3.07, 3.07, 3.095], "birefringence": 0.025, "reflectance_below_the_gap": 0.26, "electronic_polarisability_Å3_per_formula_unit": 17.8, "electronic_permittivity_tensor": [[9.42, 0, 0], [0, 9.42, 0], [0, 0, 9.58]], "born_charges_e": [{"site": "In", "mean": 2.43, "tensor": [[2.44, 0, 0], [0, 2.44, 0], [0, 0, 2.41]]}, {"site": "Al", "mean": 2.23, "tensor": [[2.2, 0, 0], [0, 2.2, 0], [0, 0, 2.28]]}, {"site": "As1", "mean": -2.25, "tensor": [[-2.34, 0, 0], [0, -2.34, 0], [0, 0, -2.06]]}, {"site": "As2", "mean": -2.41, "tensor": [[-2.3, 0, 0], [0, -2.3, 0], [0, 0, -2.64]]}]}, "structure": {"cell": {"a": 4.149, "c": 20.368}, "sites": [["In", "3a", 0, 0, 0], ["Al", "3a", 0, 0, 0.4989], ["As", "3a", 0, 0, 0.1293], ["As", "3a", 0, 0, 0.6186]], "relaxed_in": "r²SCAN+rVV10", "starting_structure": "a guess, made by putting other elements into another crystal's structure, and relaxing or resizing it with learned potentials"}, "ground_state": {"method": "r²SCAN+rVV10", "program": "dft", "energy_above_hull_meV_per_atom": 25, "magnetic_order": "none"}, "notes_on_the_results": {"notes": ["Where the gap without exact exchange is narrow or closed, as it is here, HSE06's electronic permittivity can be far off.", "The remaining notes are on the crystal's structure and ground state.", "The crystal lies 25 meV per atom above another structure of this formula, one from Alexandria in space group I-42d.", "At its size, the gap in r²SCAN+rVV10 is typically 20 to 40% too narrow, by our tests, and can be under half the real one."]}, "run_times": {"this_property": ["HSE06 single point (4 atoms, 108 k-points): 12 s on 16 vCPUs (AMD EPYC).", "HSE06 DFPT permittivity and Born charges with their ground state (4 atoms, 108 k-points, 864-point k-mesh for the field's response in a reduced basis, 2,048-point k-mesh for the sum of the electric susceptibility, 3×3×3 k-mesh for the exact exchange in that response): 6.2 min on 32 vCPUs (AMD EPYC).", "Together these used 3.4 vCPU-hours."]}}